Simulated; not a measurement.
{"series": "on α-cristobalite SiO₂(101) with 4.9 single silanols per nm²: AlL₃ binds at O–H and loses L as HL", "what_changes": "the ligand L", "about": "These values are gathered from the members' own records, and the series may have further members that aren't given here. A pair of members is compared in the methods that have both. The methods disagree on it if two put it in opposite orders, each by more than any stated margin, and it's otherwise too close to tell if one is within that margin. Signs are counted likewise. A percentage is null where the mean size is within the margin. Agreement between methods doesn't show that they're right.", "quantities": [{"quantity": "the barrier from the lowest earlier minimum on the surface to the saddle, in eV", "methods_and_checks": ["Plane-wave PAW DFT on slabs in VASP 6.6.1, with no zero-point terms. A learned potential proposed the structures, r²SCAN+rVV10 converged them, and any other method is a single point on those. This sort of step missed our check against measurements. Against 4 measured apparent activation energies, of silanes with silica's OH and of water with Al–CH₃, with zero-point terms added, r²SCAN+rVV10 was off by 0.27 eV on average (31% of their mean size), and too low in 2. On the same structures the error was 0.26 eV (30%) in HSE06-D3(BJ), 0.28 eV (33%) in rev-vdW-DF2, 0.48 eV (56%) in RPBE. Of 5 differences over 0.3 eV between those cases, r²SCAN+rVV10 had the right sign in 3, and was off by 0.45 eV (55%) on average. One reference was measured in supercritical CO₂, and one is our slope through two measured rates. No barrier of a metal precursor, or on a nitride, was checked. As a rough test of energies, one molecule's ligand exchanges in r²SCAN+rVV10 released this share of a whole cycle's measured heat, which includes the film's condensation: 72% for Al₂O₃. These checks, and any counts of repeated searches, are from calculations in our DFT code, another code. On our DFT code's structures for 81 cases, VASP's barriers and energies differed from that code's by a mean 0.016 eV in r²SCAN+rVV10 (1.4% of their mean size), by 0.009 eV or less in HSE06-D3(BJ) and RPBE (under 1%), and by 0.031 eV in rev-vdW-DF2 (3%). In the 38 quickest of 64 cases that were repeated whole, r²SCAN+rVV10's values differed by a median 0.013 eV (1%). But three of those searches ended with another path or site, and had values up to fourfold, or 1.5 eV, apart. RPBE has no dispersion term, so can put a state that dispersion binds, as it does a large adsorbed molecule, far too high. The methods' agreement is therefore also counted without it. A value “on a cluster” is a hybrid's on the slab, corrected to the named method on a cluster that is cut from it, and so isn't independent of that hybrid's."], "members": [{"member": "Br (monomer)", "note": "Its own record lists a doubt.", "r²SCAN+rVV10": 0.63, "HSE06-D3(BJ)": 0.64, "rev-vdW-DF2": 0.59, "RPBE": 0.82, "ωB97M-V on a cluster": 0.69}, {"member": "NMe₂ (monomer)", "note": "A path with no barrier was found."}, {"member": "OMe (monomer)", "r²SCAN+rVV10": 0.25, "HSE06-D3(BJ)": 0.29, "rev-vdW-DF2": 0.17, "RPBE": 0.21, "ωB97M-V on a cluster": 0.4}, {"member": "OiPr (monomer)", "r²SCAN+rVV10": 0.19, "HSE06-D3(BJ)": 0.24, "rev-vdW-DF2": 0.15, "RPBE": 0.26, "ωB97M-V on a cluster": 0.35}, {"member": "acac", "note": "No saddle was found, and the barrier is unknown."}, {"member": "iBu", "r²SCAN+rVV10": 0.51, "HSE06-D3(BJ)": 0.52, "rev-vdW-DF2": 0.49, "RPBE": 0.41, "ωB97M-V on a cluster": 0.63}], "agreement": {"margin": 0.03, "all methods but RPBE and ωB97M-V on a cluster": {"on_each_member's_sign": {"agree": 4, "disagree": 0}, "on_each_pair's_order": {"agree": 5, "disagree": 0, "too_close_to_tell": 1}}, "all methods": {"on_each_member's_sign": {"agree": 4, "disagree": 0}, "on_each_pair's_order": {"agree": 5, "disagree": 1}}, "HSE06-D3(BJ) against r²SCAN+rVV10": {"on_each_member's_sign": {"agree": 4, "disagree": 0}, "on_each_pair's_order": {"agree": 6, "disagree": 0}, "mean_difference": 0.0275, "mean_absolute_difference_as_percent_of_the_mean_size": 7.0, "mean_absolute_difference_in_changes_between_members_as_percent_of_their_mean_size": 9.5}, "rev-vdW-DF2 against r²SCAN+rVV10": {"on_each_member's_sign": {"agree": 4, "disagree": 0}, "on_each_pair's_order": {"agree": 5, "disagree": 0, "too_close_to_tell": 1}, "mean_difference": -0.045, "mean_absolute_difference_as_percent_of_the_mean_size": 11.4, "mean_absolute_difference_in_changes_between_members_as_percent_of_their_mean_size": 11.4}, "RPBE against r²SCAN+rVV10": {"on_each_member's_sign": {"agree": 4, "disagree": 0}, "on_each_pair's_order": {"agree": 5, "disagree": 1}, "mean_difference": 0.03, "mean_absolute_difference_as_percent_of_the_mean_size": 25.3, "mean_absolute_difference_in_changes_between_members_as_percent_of_their_mean_size": 62.0}, "ωB97M-V on a cluster against r²SCAN+rVV10": {"on_each_member's_sign": {"agree": 4, "disagree": 0}, "on_each_pair's_order": {"agree": 6, "disagree": 0}, "mean_difference": 0.122, "mean_absolute_difference_as_percent_of_the_mean_size": 31.0, "mean_absolute_difference_in_changes_between_members_as_percent_of_their_mean_size": 20.9}}}, {"quantity": "the largest rise on the whole way from the reactants to the products, any desorption included, in eV", "methods_and_checks": ["Plane-wave PAW DFT on slabs in VASP 6.6.1, with no zero-point terms. A learned potential proposed the structures, r²SCAN+rVV10 converged them, and any other method is a single point on those. This sort of step missed our check against measurements. Against 4 measured apparent activation energies, of silanes with silica's OH and of water with Al–CH₃, with zero-point terms added, r²SCAN+rVV10 was off by 0.27 eV on average (31% of their mean size), and too low in 2. On the same structures the error was 0.26 eV (30%) in HSE06-D3(BJ), 0.28 eV (33%) in rev-vdW-DF2, 0.48 eV (56%) in RPBE. Of 5 differences over 0.3 eV between those cases, r²SCAN+rVV10 had the right sign in 3, and was off by 0.45 eV (55%) on average. One reference was measured in supercritical CO₂, and one is our slope through two measured rates. No barrier of a metal precursor, or on a nitride, was checked. As a rough test of energies, one molecule's ligand exchanges in r²SCAN+rVV10 released this share of a whole cycle's measured heat, which includes the film's condensation: 72% for Al₂O₃. These checks, and any counts of repeated searches, are from calculations in our DFT code, another code. On our DFT code's structures for 81 cases, VASP's barriers and energies differed from that code's by a mean 0.016 eV in r²SCAN+rVV10 (1.4% of their mean size), by 0.009 eV or less in HSE06-D3(BJ) and RPBE (under 1%), and by 0.031 eV in rev-vdW-DF2 (3%). In the 38 quickest of 64 cases that were repeated whole, r²SCAN+rVV10's values differed by a median 0.013 eV (1%). But three of those searches ended with another path or site, and had values up to fourfold, or 1.5 eV, apart. RPBE has no dispersion term, so can put a state that dispersion binds, as it does a large adsorbed molecule, far too high. The methods' agreement is therefore also counted without it. A value “on a cluster” is a hybrid's on the slab, corrected to the named method on a cluster that is cut from it, and so isn't independent of that hybrid's."], "members": [{"member": "Br (monomer)", "note": "Its own record lists a doubt.", "r²SCAN+rVV10": 0.63, "HSE06-D3(BJ)": 0.64, "rev-vdW-DF2": 0.59, "RPBE": 0.82, "ωB97M-V on a cluster": 0.69}, {"member": "NMe₂ (monomer)", "note": "A path with no barrier was found. The rise from the adsorbed complex is unknown."}, {"member": "OMe (monomer)", "r²SCAN+rVV10": 1.17, "HSE06-D3(BJ)": 1.07, "rev-vdW-DF2": 1.08, "RPBE": 0.61, "ωB97M-V on a cluster": 1.07}, {"member": "OiPr (monomer)", "r²SCAN+rVV10": 1.0, "HSE06-D3(BJ)": 0.96, "rev-vdW-DF2": 0.95, "RPBE": 0.42, "ωB97M-V on a cluster": 0.92}, {"member": "acac", "note": "No saddle was found, and the barrier is unknown."}, {"member": "iBu", "r²SCAN+rVV10": 0.51, "HSE06-D3(BJ)": 0.52, "rev-vdW-DF2": 0.49, "RPBE": 0.73, "ωB97M-V on a cluster": 0.63}], "agreement": {"margin": 0.03, "all methods but RPBE and ωB97M-V on a cluster": {"on_each_member's_sign": {"agree": 4, "disagree": 0}, "on_each_pair's_order": {"agree": 6, "disagree": 0}}, "all methods": {"on_each_member's_sign": {"agree": 4, "disagree": 0}, "on_each_pair's_order": {"agree": 2, "disagree": 4}}, "HSE06-D3(BJ) against r²SCAN+rVV10": {"on_each_member's_sign": {"agree": 4, "disagree": 0}, "on_each_pair's_order": {"agree": 6, "disagree": 0}, "mean_difference": -0.03, "mean_absolute_difference_as_percent_of_the_mean_size": 4.8, "mean_absolute_difference_in_changes_between_members_as_percent_of_their_mean_size": 16.2}, "rev-vdW-DF2 against r²SCAN+rVV10": {"on_each_member's_sign": {"agree": 4, "disagree": 0}, "on_each_pair's_order": {"agree": 6, "disagree": 0}, "mean_difference": -0.05, "mean_absolute_difference_as_percent_of_the_mean_size": 6.0, "mean_absolute_difference_in_changes_between_members_as_percent_of_their_mean_size": 9.4}, "RPBE against r²SCAN+rVV10": {"on_each_member's_sign": {"agree": 4, "disagree": 0}, "on_each_pair's_order": {"agree": 2, "disagree": 4}, "mean_difference": -0.183, "mean_absolute_difference_as_percent_of_the_mean_size": 46.8, "mean_absolute_difference_in_changes_between_members_as_percent_of_their_mean_size": 134.0}, "ωB97M-V on a cluster against r²SCAN+rVV10": {"on_each_member's_sign": {"agree": 4, "disagree": 0}, "on_each_pair's_order": {"agree": 6, "disagree": 0}, "mean_difference": 0.0, "mean_absolute_difference_as_percent_of_the_mean_size": 10.9, "mean_absolute_difference_in_changes_between_members_as_percent_of_their_mean_size": 34.0}}}, {"quantity": "the saddle's energy from the gas, in eV", "methods_and_checks": ["Plane-wave PAW DFT on slabs in VASP 6.6.1, with no zero-point terms. A learned potential proposed the structures, r²SCAN+rVV10 converged them, and any other method is a single point on those. This sort of step missed our check against measurements. Against 4 measured apparent activation energies, of silanes with silica's OH and of water with Al–CH₃, with zero-point terms added, r²SCAN+rVV10 was off by 0.27 eV on average (31% of their mean size), and too low in 2. On the same structures the error was 0.26 eV (30%) in HSE06-D3(BJ), 0.28 eV (33%) in rev-vdW-DF2, 0.48 eV (56%) in RPBE. Of 5 differences over 0.3 eV between those cases, r²SCAN+rVV10 had the right sign in 3, and was off by 0.45 eV (55%) on average. One reference was measured in supercritical CO₂, and one is our slope through two measured rates. No barrier of a metal precursor, or on a nitride, was checked. As a rough test of energies, one molecule's ligand exchanges in r²SCAN+rVV10 released this share of a whole cycle's measured heat, which includes the film's condensation: 72% for Al₂O₃. These checks, and any counts of repeated searches, are from calculations in our DFT code, another code. On our DFT code's structures for 81 cases, VASP's barriers and energies differed from that code's by a mean 0.016 eV in r²SCAN+rVV10 (1.4% of their mean size), by 0.009 eV or less in HSE06-D3(BJ) and RPBE (under 1%), and by 0.031 eV in rev-vdW-DF2 (3%). In the 38 quickest of 64 cases that were repeated whole, r²SCAN+rVV10's values differed by a median 0.013 eV (1%). But three of those searches ended with another path or site, and had values up to fourfold, or 1.5 eV, apart. RPBE has no dispersion term, so can put a state that dispersion binds, as it does a large adsorbed molecule, far too high. The methods' agreement is therefore also counted without it. A value “on a cluster” is a hybrid's on the slab, corrected to the named method on a cluster that is cut from it, and so isn't independent of that hybrid's."], "members": [{"member": "Br (monomer)", "note": "Its own record lists a doubt.", "r²SCAN+rVV10": -1.07, "HSE06-D3(BJ)": -1.15, "rev-vdW-DF2": -0.93, "RPBE": 0.08, "ωB97M-V on a cluster": -1.11}, {"member": "NMe₂ (monomer)", "note": "A path with no barrier was found."}, {"member": "OMe (monomer)", "r²SCAN+rVV10": -1.72, "HSE06-D3(BJ)": -1.64, "rev-vdW-DF2": -1.6, "RPBE": -0.59, "ωB97M-V on a cluster": -1.5}, {"member": "OiPr (monomer)", "r²SCAN+rVV10": -2.0, "HSE06-D3(BJ)": -1.94, "rev-vdW-DF2": -1.87, "RPBE": -0.35, "ωB97M-V on a cluster": -1.81}, {"member": "acac", "note": "No saddle was found, and the barrier is unknown."}, {"member": "iBu", "r²SCAN+rVV10": -0.96, "HSE06-D3(BJ)": -0.96, "rev-vdW-DF2": -0.77, "RPBE": 0.73, "ωB97M-V on a cluster": -0.87}], "agreement": {"margin": 0.03, "all methods but RPBE and ωB97M-V on a cluster": {"on_each_member's_sign": {"agree": 4, "disagree": 0}, "on_each_pair's_order": {"agree": 6, "disagree": 0}}, "all methods": {"on_each_member's_sign": {"agree": 2, "disagree": 2}, "on_each_pair's_order": {"agree": 5, "disagree": 1}}, "HSE06-D3(BJ) against r²SCAN+rVV10": {"on_each_member's_sign": {"agree": 4, "disagree": 0}, "on_each_pair's_order": {"agree": 6, "disagree": 0}, "mean_difference": 0.015, "mean_absolute_difference_as_percent_of_the_mean_size": 3.8, "mean_absolute_difference_in_changes_between_members_as_percent_of_their_mean_size": 14.3}, "rev-vdW-DF2 against r²SCAN+rVV10": {"on_each_member's_sign": {"agree": 4, "disagree": 0}, "on_each_pair's_order": {"agree": 6, "disagree": 0}, "mean_difference": 0.145, "mean_absolute_difference_as_percent_of_the_mean_size": 10.1, "mean_absolute_difference_in_changes_between_members_as_percent_of_their_mean_size": 5.8}, "RPBE against r²SCAN+rVV10": {"on_each_member's_sign": {"agree": 2, "disagree": 2}, "on_each_pair's_order": {"agree": 5, "disagree": 1}, "mean_difference": 1.41, "mean_absolute_difference_as_percent_of_the_mean_size": 97.7, "mean_absolute_difference_in_changes_between_members_as_percent_of_their_mean_size": 57.8}, "ωB97M-V on a cluster against r²SCAN+rVV10": {"on_each_member's_sign": {"agree": 4, "disagree": 0}, "on_each_pair's_order": {"agree": 6, "disagree": 0}, "mean_difference": 0.115, "mean_absolute_difference_as_percent_of_the_mean_size": 9.4, "mean_absolute_difference_in_changes_between_members_as_percent_of_their_mean_size": 23.3}}}, {"quantity": "the adsorption energy, in eV", "methods_and_checks": ["Plane-wave PAW DFT on slabs in VASP 6.6.1, with no zero-point terms. A learned potential proposed the structures, r²SCAN+rVV10 converged them, and any other method is a single point on those. This sort of step missed our check against measurements. Against 4 measured apparent activation energies, of silanes with silica's OH and of water with Al–CH₃, with zero-point terms added, r²SCAN+rVV10 was off by 0.27 eV on average (31% of their mean size), and too low in 2. On the same structures the error was 0.26 eV (30%) in HSE06-D3(BJ), 0.28 eV (33%) in rev-vdW-DF2, 0.48 eV (56%) in RPBE. Of 5 differences over 0.3 eV between those cases, r²SCAN+rVV10 had the right sign in 3, and was off by 0.45 eV (55%) on average. One reference was measured in supercritical CO₂, and one is our slope through two measured rates. No barrier of a metal precursor, or on a nitride, was checked. As a rough test of energies, one molecule's ligand exchanges in r²SCAN+rVV10 released this share of a whole cycle's measured heat, which includes the film's condensation: 72% for Al₂O₃. These checks, and any counts of repeated searches, are from calculations in our DFT code, another code. On our DFT code's structures for 81 cases, VASP's barriers and energies differed from that code's by a mean 0.016 eV in r²SCAN+rVV10 (1.4% of their mean size), by 0.009 eV or less in HSE06-D3(BJ) and RPBE (under 1%), and by 0.031 eV in rev-vdW-DF2 (3%). In the 38 quickest of 64 cases that were repeated whole, r²SCAN+rVV10's values differed by a median 0.013 eV (1%). But three of those searches ended with another path or site, and had values up to fourfold, or 1.5 eV, apart. RPBE has no dispersion term, so can put a state that dispersion binds, as it does a large adsorbed molecule, far too high. The methods' agreement is therefore also counted without it. A value “on a cluster” is a hybrid's on the slab, corrected to the named method on a cluster that is cut from it, and so isn't independent of that hybrid's."], "members": [{"member": "Br (monomer)", "note": "Its own record lists a doubt.", "r²SCAN+rVV10": -1.7, "HSE06-D3(BJ)": -1.79, "rev-vdW-DF2": -1.52, "RPBE": -0.74, "ωB97M-V on a cluster": -1.8}, {"member": "NMe₂ (monomer)", "note": "Its own record lists a doubt. Its largest rise ends at a product far above its lowest.", "r²SCAN+rVV10": -1.62, "HSE06-D3(BJ)": -1.59, "rev-vdW-DF2": -1.48, "RPBE": -0.16, "ωB97M-V on a cluster": -1.63}, {"member": "OMe (monomer)", "r²SCAN+rVV10": -1.97, "HSE06-D3(BJ)": -1.93, "rev-vdW-DF2": -1.77, "RPBE": -0.8, "ωB97M-V on a cluster": -1.9}, {"member": "OiPr (monomer)", "r²SCAN+rVV10": -2.19, "HSE06-D3(BJ)": -2.19, "rev-vdW-DF2": -2.01, "RPBE": -0.61, "ωB97M-V on a cluster": -2.16}, {"member": "acac", "note": "Its own record lists a doubt. Its path starts with a bond already parted, so its barrier may be only a later part's.", "r²SCAN+rVV10": -1.52, "HSE06-D3(BJ)": -1.53, "rev-vdW-DF2": -1.35, "RPBE": 0.23, "ωB97M-V on a cluster": -1.53}, {"member": "iBu", "r²SCAN+rVV10": -1.47, "HSE06-D3(BJ)": -1.48, "rev-vdW-DF2": -1.26, "RPBE": 0.32, "ωB97M-V on a cluster": -1.5}], "agreement": {"margin": 0.03, "all methods but RPBE and ωB97M-V on a cluster": {"on_each_member's_sign": {"agree": 6, "disagree": 0}, "on_each_pair's_order": {"agree": 15, "disagree": 0}}, "all methods": {"on_each_member's_sign": {"agree": 4, "disagree": 2}, "on_each_pair's_order": {"agree": 12, "disagree": 2, "too_close_to_tell": 1}}, "HSE06-D3(BJ) against r²SCAN+rVV10": {"on_each_member's_sign": {"agree": 6, "disagree": 0}, "on_each_pair's_order": {"agree": 15, "disagree": 0}, "mean_difference": -0.00667, "mean_absolute_difference_as_percent_of_the_mean_size": 1.7, "mean_absolute_difference_in_changes_between_members_as_percent_of_their_mean_size": 15.5}, "rev-vdW-DF2 against r²SCAN+rVV10": {"on_each_member's_sign": {"agree": 6, "disagree": 0}, "on_each_pair's_order": {"agree": 15, "disagree": 0}, "mean_difference": 0.18, "mean_absolute_difference_as_percent_of_the_mean_size": 10.3, "mean_absolute_difference_in_changes_between_members_as_percent_of_their_mean_size": 8.7}, "RPBE against r²SCAN+rVV10": {"on_each_member's_sign": {"agree": 4, "disagree": 2}, "on_each_pair's_order": {"agree": 13, "disagree": 2}, "mean_difference": 1.45, "mean_absolute_difference_as_percent_of_the_mean_size": 83.2, "mean_absolute_difference_in_changes_between_members_as_percent_of_their_mean_size": 119.5}, "ωB97M-V on a cluster against r²SCAN+rVV10": {"on_each_member's_sign": {"agree": 6, "disagree": 0}, "on_each_pair's_order": {"agree": 14, "disagree": 0, "too_close_to_tell": 1}, "mean_difference": -0.00833, "mean_absolute_difference_as_percent_of_the_mean_size": 2.4, "mean_absolute_difference_in_changes_between_members_as_percent_of_their_mean_size": 20.5}}}, {"quantity": "the reaction energy, in eV", "methods_and_checks": ["Plane-wave PAW DFT on slabs in VASP 6.6.1, with no zero-point terms. A learned potential proposed the structures, r²SCAN+rVV10 converged them, and any other method is a single point on those. This sort of step missed our check against measurements. Against 4 measured apparent activation energies, of silanes with silica's OH and of water with Al–CH₃, with zero-point terms added, r²SCAN+rVV10 was off by 0.27 eV on average (31% of their mean size), and too low in 2. On the same structures the error was 0.26 eV (30%) in HSE06-D3(BJ), 0.28 eV (33%) in rev-vdW-DF2, 0.48 eV (56%) in RPBE. Of 5 differences over 0.3 eV between those cases, r²SCAN+rVV10 had the right sign in 3, and was off by 0.45 eV (55%) on average. One reference was measured in supercritical CO₂, and one is our slope through two measured rates. No barrier of a metal precursor, or on a nitride, was checked. As a rough test of energies, one molecule's ligand exchanges in r²SCAN+rVV10 released this share of a whole cycle's measured heat, which includes the film's condensation: 72% for Al₂O₃. These checks, and any counts of repeated searches, are from calculations in our DFT code, another code. On our DFT code's structures for 81 cases, VASP's barriers and energies differed from that code's by a mean 0.016 eV in r²SCAN+rVV10 (1.4% of their mean size), by 0.009 eV or less in HSE06-D3(BJ) and RPBE (under 1%), and by 0.031 eV in rev-vdW-DF2 (3%). In the 38 quickest of 64 cases that were repeated whole, r²SCAN+rVV10's values differed by a median 0.013 eV (1%). But three of those searches ended with another path or site, and had values up to fourfold, or 1.5 eV, apart. RPBE has no dispersion term, so can put a state that dispersion binds, as it does a large adsorbed molecule, far too high. The methods' agreement is therefore also counted without it. A value “on a cluster” is a hybrid's on the slab, corrected to the named method on a cluster that is cut from it, and so isn't independent of that hybrid's."], "members": [{"member": "Br (monomer)", "note": "Its own record lists a doubt.", "r²SCAN+rVV10": -1.3, "HSE06-D3(BJ)": -1.29, "rev-vdW-DF2": -1.16, "RPBE": -0.5, "ωB97M-V on a cluster": -1.39}, {"member": "NMe₂ (monomer)", "note": "Its own record lists a doubt. Its largest rise ends at a product far above its lowest.", "r²SCAN+rVV10": -2.18, "HSE06-D3(BJ)": -2.13, "rev-vdW-DF2": -2.0, "RPBE": -1.18}, {"member": "OMe (monomer)", "r²SCAN+rVV10": -1.75, "HSE06-D3(BJ)": -1.75, "rev-vdW-DF2": -1.6, "RPBE": -1.01}, {"member": "OiPr (monomer)", "r²SCAN+rVV10": -1.91, "HSE06-D3(BJ)": -1.92, "rev-vdW-DF2": -1.72, "RPBE": -0.87}, {"member": "acac", "note": "Its own record lists a doubt. Its path starts with a bond already parted, so its barrier may be only a later part's.", "r²SCAN+rVV10": -0.62, "HSE06-D3(BJ)": -0.8, "rev-vdW-DF2": -0.63, "RPBE": 0.22, "ωB97M-V on a cluster": -0.69}, {"member": "iBu", "r²SCAN+rVV10": -2.97, "HSE06-D3(BJ)": -2.89, "rev-vdW-DF2": -2.77, "RPBE": -1.85}], "agreement": {"margin": 0.03, "all methods but RPBE and ωB97M-V on a cluster": {"on_each_member's_sign": {"agree": 6, "disagree": 0}, "on_each_pair's_order": {"agree": 15, "disagree": 0}}, "all methods": {"on_each_member's_sign": {"agree": 5, "disagree": 1}, "on_each_pair's_order": {"agree": 14, "disagree": 1}}, "HSE06-D3(BJ) against r²SCAN+rVV10": {"on_each_member's_sign": {"agree": 6, "disagree": 0}, "on_each_pair's_order": {"agree": 15, "disagree": 0}, "mean_difference": -0.00833, "mean_absolute_difference_as_percent_of_the_mean_size": 3.1, "mean_absolute_difference_in_changes_between_members_as_percent_of_their_mean_size": 10.2}, "rev-vdW-DF2 against r²SCAN+rVV10": {"on_each_member's_sign": {"agree": 6, "disagree": 0}, "on_each_pair's_order": {"agree": 15, "disagree": 0}, "mean_difference": 0.142, "mean_absolute_difference_as_percent_of_the_mean_size": 8.1, "mean_absolute_difference_in_changes_between_members_as_percent_of_their_mean_size": 8.5}, "RPBE against r²SCAN+rVV10": {"on_each_member's_sign": {"agree": 5, "disagree": 1}, "on_each_pair's_order": {"agree": 14, "disagree": 1}, "mean_difference": 0.923, "mean_absolute_difference_as_percent_of_the_mean_size": 51.6, "mean_absolute_difference_in_changes_between_members_as_percent_of_their_mean_size": 19.1}, "ωB97M-V on a cluster against r²SCAN+rVV10": {"on_each_member's_sign": {"agree": 2, "disagree": 0}, "on_each_pair's_order": {"agree": 1, "disagree": 0}, "mean_difference": -0.08, "mean_absolute_difference_as_percent_of_the_mean_size": 8.3, "mean_absolute_difference_in_changes_between_members_as_percent_of_their_mean_size": 2.9}}}]}